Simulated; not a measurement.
{"film": "amorphous Ga₂O₃", "defect": "one added H", "series": "Added H atoms in amorphous Ga₂O₃, from site to site", "method": "Plane-wave PAW DFT in our DFT code, at the one k-point (¼, ¼, ¼) and at the film's own fixed lattice. r²SCAN found the structures, with the middle of a smooth cutoff at 330 eV in the searches and then at 540 eV. HSE06, DD-PBE0 and HISS are single points at those structures, at 510 eV. DD-PBE0 has 1/ε∞ = 0.307 of exact exchange, by the film's calculated ε∞, and HISS is a double range-separated hybrid. An even number of electrons was relaxed without spin, and then tested for a lower magnetic state in r²SCAN, but in the hybrids only at saddles with a narrow gap. \"HSE06, relaxed\" is no single point, but has each structure converged again in HSE06. At each charge DFT relaxed starting structures about the site, and for a full shell that stayed there a learned potential proposed more. The lowest form at the site was taken, which needn't be the lowest in the cell. Where hops were searched, it then settled, step by step, into any lower minimum that it reaches with its electrons kept, either over less than 0.2 eV or, if that minimum is no hop away, by a way no higher than its lowest hop. Values are for the settled form unless they say otherwise. H was searched throughout one sphere, of radius 3.5 Å about an O, so its forms lie at different places. At +1 it's a hydroxyl. At −1 it was searched as H⁻ on metal, and separately as a hydroxyl beside two electrons that metals trap within 4.2 Å of the H, and a level takes the lower of those in each method unless it says otherwise. That second search mostly began by drawing two metals together as the O between them made way. It had no learned potential, hops or settling, so how fast its form arises is unknown, and charge 0 wasn't started from it. A formation energy has the Fermi level at the conduction edge, counts O from ½O₂ and H from ½H₂ at rest, and has Kumagai and Oba's correction for a charge's images. A level (q/q′) is the Fermi level at which those charges tie. Levels are counted from the same method's conduction edge in the perfect cell, with its atoms at rest, so a negative one is in the gap and a positive one in the band. That edge is at Γ, from a 2×2×2 mesh. Electrons that spread over more than a quarter of the atoms are the band's, and give no value. Atoms' shares and charges, lengths and harmonic wavenumbers are r²SCAN's. A free energy adds the ideal gas and three modes for each atom that comes or goes, and no other change in the film's vibrations or edges. To see whether the glass itself had relaxed, each full shell's form was undone, with any missing O put back in the best of up to 25 holes. A form one hop away wasn't, and may include such a gain. It's the end of one of the lowest few hops, and others may end lower. In, Ga and Zn count as bonded to O within 2.65, 2.35 and 2.5 Å, and to H within 2.45, 2.2 and 2.25. A bond to O is broken or made if it passes that by 0.15 Å on both sides. Coordinates are in Å from the O, the vacant site, the H or the middle of two H.", "film's_making": "The film is modelled by 8 cubic, periodic and stoichiometric cells of 180 atoms, with no surface and no hydrogen of their own. A learned potential cooled each from a melt, at 10 K/ps from 1,900 to 700 K, at no pressure. r²SCAN relaxed the cells to zero pressure, though a cube keeps a shear stress of about 1 GPa, and aged them: it put a vacancy (neutral, and +2) or a proton at each O, or a hydride beside each metal atom, relaxed, undid that and relaxed again, and kept any form that was over 0.04 eV lower with no O–O or metal–metal bond. A wider search can still find lower ones. A sputtered or ALD film isn't made so, and its structure may differ.", "known_errors": "At 34 sites r²SCAN's search was repeated with twice the effort and another seed. Of their 60 forms, 49 kept their energy within 0.05 eV. Seven came out lower, by up to 0.4 eV (about 30% of r²SCAN's gap), and four higher, by up to 0.75. Forms in five compositions were relaxed again in cells eight times as large, in r²SCAN at the lower cutoff and with no new search. Some bare vacancies then gave their electrons to the band, and fell by 0.4 to 1.5 eV (30% of r²SCAN's gap or more), so the small cell can hold forms that a film wouldn't. They were all three neutral ones whose filled level lay within 0.3 eV of the conduction edge, three of 13 from there to 0.7, and seven of nine at +1 within 0.6, but none of 13 deeper forms. With electrons kept at the defect, 39 levels moved by 0.05 eV (root mean square; 4% of that gap), and 81 formation energies by 0.06, but 20 others, in which more than five atoms move over 0.5 Å, by 0.18 (15%). At the same structures, 16 r²SCAN levels differed in VASP by 0.04 eV, and 40 formation energies by 0.07 (root mean squares; 3 and 5% of the gap). From each method's conduction edge, 29 levels lay on average 0.57 eV higher in r²SCAN than in the RPA with G₀W₀'s edge, and 0.40 higher in HSE06 (19 and 14% of G₀W₀'s gap). DD-PBE0's and HISS's differed from the RPA's by 2 and 5% of it (root mean squares), though their gaps are 17% wider. Those tests were made before the hydroxyl was searched at −1. With about twice the starts its energy stayed within 0.05 eV at 17 of 24 sites, fell at six, by up to 0.3 eV (about 25% of r²SCAN's gap), and rose at one, by 0.4. A site then also starts from the whole cell's other minima, which lowered about one in eight, by a median of 0.3 eV and up to 1.2. Others may be missed by as much. In cells eight times as large, 20 forms with two electrons trapped beside one H were relaxed again too. Five of the nine whose filled level lay over r²SCAN's conduction edge or within 0.3 eV of it gave them to the band, but none of 11 deeper ones. With their electrons kept, their levels moved by 0.05 eV (root mean square; 3% of r²SCAN's gap). With the hydroxyl, 13 r²SCAN levels differed in VASP by 0.02 eV (2% of the gap), and 11 lay on average 0.57 eV over the RPA's, HSE06's 0.36 over, DD-PBE0's 0.04 under and HISS's 0.06 over (19, 12, 1 and 2% of G₀W₀'s gap). The correction for images puts its whole charge at the H, which by a model of two point charges lowers its level by about 0.02 eV.", "lab_check": "We found no measured thermodynamic level or formation energy of this defect in an amorphous film, so those and their trends with composition are unchecked. r²SCAN and HSE06 make H a shallow donor in crystalline ZnO, In₂O₃ and β-Ga₂O₃, as H or muonium is observed to be, while DD-PBE0 and HISS put its (+1/−1) level 0.3 eV under β-Ga₂O₃'s conduction edge. In dense amorphous InGaZnO₄ each method makes the lowest H⁺ stabler than the lowest H⁻ up to the conduction edge, in all eight cells, and in HSE06 no neutral atom was stable at any of 58 sites, as measured carriers and muons imply. A hydroxyl beside two trapped electrons, which was searched after that check, is stabler than the cell's lowest H⁺ at the edge in one of them in DD-PBE0 and HISS, and in none in r²SCAN or HSE06. With no bar set, H⁻'s filled level there (at the 50 or so sites where it stood out from the valence band) was on average 27% shallower in HSE06 than a measured state that grows with H but may be OH's, and 3 to 6% deeper in HISS and DD-PBE0. Five of hydrogen's harmonic wavenumbers in crystalline ZnO and In₂O₃ were 5.3% from measured ones in r²SCAN (root mean square, with the stretches' anharmonicity taken out), which just misses our bar of 5%. HSE06's gap of amorphous InGaZnO₄ is 21% under measured ones, and DD-PBE0's and HISS's are 8 to 9% over.", "cell": {"atoms": "Ga72 O108", "side_Å": 12.82, "film's_density_g/cm³": 5.26}, "site": "cell 4, site 179, an O that was chosen at random, apart from its cell's others", "cell's_gap_eV": {"r²SCAN": 2.46, "HSE06": 3.62, "DD-PBE0": 4.93, "HISS": 4.68, "HSE06, relaxed": 3.64}, "calculated_static_permittivity_in_the_correction": 11.1, "charges": [{"charge": "+1", "starting_structures": "68, of which 11 went to another place or bonding", "hydrogen_is": "a hydroxyl", "hydrogen": [{"nearest_O_Å": 1.006, "next_O_Å": 1.57, "between_those_O_Å": 2.53, "nearest_O's_metals": "Ga at 1.84 Å (4 O), Ga at 1.87 Å (5 O)", "Bader_charge_e": 0.65}], "from_the_chosen_site_Å": 3.27, "film's_change": {"furthest_move": "O by 0.60 Å", "move_over_0.5_Å": "1 O"}, "atoms_within_3.5_Å_xyz": "H 0.00 0.00 0.00; O 0.94 0.34 0.09; O -1.55 -0.05 0.27; Ga 1.20 0.37 1.95; Ga 2.05 -0.36 -1.20; Ga -1.50 1.75 0.80; O -0.73 0.46 -2.30; O -0.19 1.73 2.10; Ga -2.29 -0.55 -1.46; O -0.74 2.73 -0.58; O 2.14 -1.51 1.42; O 1.26 -1.69 -2.14; Ga 0.14 2.11 -2.16; O 2.01 1.29 -2.15; O 0.13 -3.23 0.01; Ga -2.79 -0.92 1.41; O 0.26 -0.33 3.40", "H's_wavenumbers_cm⁻¹": [2911, 1221, 919], "formation_energy_eV": {"r²SCAN": -0.13, "HSE06": 0.06, "DD-PBE0": 0.56, "HISS": 0.34, "HSE06, relaxed": 0.09}, "of_which_the_images'_correction_in_r²SCAN_eV": 0.14, "to_add_for_a_free_energy_eV": {"for its H, against 0.05 bar of H₂": {"100 °C": 0.43}}}, {"charge": "0", "searched_without": "any start from the hydroxyl beside trapped electrons, which with one electron may be a form too, and the lowest", "starting_structures": "2, of which 1 trapped their charge elsewhere in the film and 1 gave electrons to the conduction band", "no_form": "r²SCAN found none here, and the hybrids weren't tried."}, {"charge": "−1", "searched_as": "H⁻ on metal", "starting_structures": "45, of which 10 went to another place or bonding and 2 gave electrons to the conduction band", "hydrogen_is": "H on metal", "hydrogen": [{"nearest_O_Å": 2.404, "its_metals": "Ga at 1.57 Å (3 O), Ga at 2.17 Å (4 O)", "Bader_charge_e": -0.47}], "from_the_chosen_site_Å": 2.19, "film's_change": {"furthest_move": "O by 2.42 Å", "move_over_0.5_Å": "2 O and 4 Ga", "bonds_broken": "5 Ga–O", "bonds_made": "4 Ga–O"}, "atoms_within_3.5_Å_xyz": "H 0.00 0.00 0.00; Ga -0.46 0.37 -1.45; Ga -0.85 0.74 1.85; O -0.01 -0.90 2.23; Ga 2.30 -0.65 -0.58; O 1.37 0.00 -2.09; O -2.21 1.02 0.68; Ga 0.17 -2.35 1.09; O 1.29 -2.27 -0.37; O 0.19 2.22 1.57; O -1.26 -1.12 -2.24; O -0.78 2.22 -1.54; O 2.83 0.59 0.61; O -1.40 -2.84 0.24; Ga -0.16 3.17 -0.10; Ga 2.08 2.18 1.38; O 1.69 2.94 -0.33", "H's_wavenumbers_cm⁻¹": [1917, 927, 651], "highest_filled_Kohn–Sham_level_with_over_8%_on_H,_where_near_or_over_the_valence_edge_eV": {"HSE06": -3.35, "DD-PBE0": -4.63, "HISS": -4.34, "HSE06, relaxed": -3.42}, "formation_energy_eV": {"r²SCAN": 0.08, "HSE06": -0.21, "DD-PBE0": -0.83, "HISS": -0.82, "HSE06, relaxed": -0.23}, "of_which_the_images'_correction_in_r²SCAN_eV": 0.14}, {"charge": "−1", "searched_as": "a hydroxyl beside two trapped electrons", "starting_structures": "85, of which 19 went to another place or bonding, 3 gave electrons to the conduction band and 2 trapped their charge elsewhere in the film. The structure given was relaxed from a minimum of another search in this cell", "hydrogen_is": "a hydroxyl", "hydrogen": [{"nearest_O_Å": 0.987, "next_O_Å": 1.8, "between_those_O_Å": 2.68, "nearest_O's_metals": "Ga at 1.86 Å (4 O), Ga at 1.95 Å (3 O)", "Bader_charge_e": 0.64}], "trapped_electrons": {"of_the_highest_filled_level": "Ga with 3 O has 18% (and gains 0.63 e), Ga with 3 O has 17% (and gains 0.58 e)", "closest_of_those_metals": "Ga–Ga at 2.59 Å, against 3.21 in the perfect film"}, "from_the_chosen_site_Å": 3.18, "film's_change": {"furthest_move": "O by 2.70 Å", "move_over_0.5_Å": "6 O and 4 Ga", "bonds_broken": "5 Ga–O", "bonds_made": "4 Ga–O"}, "atoms_within_3.5_Å_xyz": "H 0.00 0.00 0.00; O 0.90 0.35 0.18; O -1.75 0.10 0.39; Ga 0.93 0.76 1.99; O -0.90 0.53 -2.18; Ga 2.22 -0.72 -0.79; Ga -1.70 1.90 0.78; Ga -2.46 -0.46 -1.35; O -0.27 -2.83 0.15; O 1.21 -1.70 -2.00; O 2.29 -1.65 0.96; O -0.45 2.00 2.17; Ga 0.01 2.16 -2.10; O -0.86 2.85 -0.55; O 1.81 1.48 -2.11; Ga -0.22 -0.89 -3.19; O 0.04 -0.14 3.40; Ga -3.01 -0.80 1.50", "H's_wavenumbers_cm⁻¹": [3329, 1114, 696], "trapped_electrons'_Kohn–Sham_level_eV": {"r²SCAN": -1.85, "HSE06": -2.67, "DD-PBE0": -3.84, "HISS": -3.42, "HSE06, relaxed": -2.69}, "formation_energy_eV": {"r²SCAN": 0.47, "HSE06": 0.17, "DD-PBE0": -0.37, "HISS": -0.21, "HSE06, relaxed": 0.15}, "of_which_the_images'_correction_in_r²SCAN_eV": 0.07, "relaxed_at_+1,_in_r²SCAN_at_the_lower_cutoff": {"over_the_form_given_at_+1_eV": 0.0, "film's_furthest_atom_from_its_first_place_Å": 0.6}}], "level_(+1/−1)_from_the_conduction_edge_eV": {"r²SCAN": 0.11, "HSE06": -0.14, "DD-PBE0": -0.69, "HISS": -0.58, "HSE06, relaxed": -0.16}, "that_level_with_each_form_at_−1_eV": {"searched as H⁻ on metal": {"r²SCAN": 0.11, "HSE06": -0.14, "DD-PBE0": -0.69, "HISS": -0.58, "HSE06, relaxed": -0.16}, "searched as a hydroxyl beside two trapped electrons": {"r²SCAN": 0.3, "HSE06": 0.06, "DD-PBE0": -0.46, "HISS": -0.27, "HSE06, relaxed": 0.03}}, "stable_charge_at_the_conduction_edge,_before_any_hop": {"r²SCAN": "+1", "HSE06": "−1", "DD-PBE0": "−1", "HISS": "−1", "HSE06, relaxed": "−1"}, "those_methods_agree_on_it": false, "notes": ["In the first form at −1, the film doesn't go back once the defect is undone, but in r²SCAN stays 0.29 eV over where it began.", "In the second form at −1, the film doesn't go back once the defect is undone, but in r²SCAN stays 0.10 eV over where it began."], "note_on_the_runs": "A run of rough relaxations has up to four, with the time of all and the steps of the longest.", "run_times": ["rough r²SCAN relaxations of a search, in our DFT code, 35 runs (180 to 181 atoms): 41 to 789 s each on 8 vCPUs (AMD EPYC, Intel Xeon).", "relaxations with a learned potential, and not DFT, 2 runs (181 atoms): 6 to 10 s each on one shared H100.", "r²SCAN relaxation and single point, in our DFT code, 5 runs (180 to 181 atoms): 184 to 262 s each on 8 vCPUs (AMD EPYC).", "single points in HSE06, DD-PBE0, HISS, with the search for lower states, in our DFT code, 3 runs (180 to 181 atoms): 38 to 58 s each on one H200.", "HSE06 relaxation and single point, in our DFT code, 3 runs (180 to 181 atoms): 18 to 27 s each on one H200.", "r²SCAN force constants by finite differences, in our DFT code, 3 runs (181 atoms): 245 to 553 s each on 8 vCPUs (AMD EPYC).", "the molecule H₂ in each method, in our DFT code (2 atoms): 47 s on one H200.", "rough r²SCAN relaxations of a search, in our DFT code, 24 runs (180 to 181 atoms): 243 to 2,969 s each on 4 vCPUs (AMD EPYC, Intel Xeon).", "single points in HSE06, DD-PBE0, HISS, with the search for lower states, in our DFT code (181 atoms): 45 s on one H100.", "HSE06 relaxation and single point, in our DFT code (181 atoms): 24 s on one H100.", "rough r²SCAN relaxations of a search, in our DFT code (180 atoms): 8 s on one H200.", "r²SCAN relaxation and single point, in our DFT code (180 atoms): 11 s on one H200.", "single points in r²SCAN, HSE06, DD-PBE0, HISS, with the search for lower states, in our DFT code (180 atoms): 122 s on one H200.", "single points in HSE06, with the search for lower states, in our DFT code (180 atoms): 39 s on one H200."]}